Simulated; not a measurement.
{"formula": "CoFeAlO4", "space_group": "P4_1", "property": "band gap", "method": {"name": "HSE06, without phonons or spin–orbit coupling", "program": "dft", "known_error": "In our tests on 44 magnetic insulators of 3d metals, HSE06 missed the measured gap, mostly an edge of absorption, by 0.7 eV on average, and was usually too wide."}, "notes": ["The least direct gap is taken within one spin.", "HSE06's band edges were sought on its k-mesh, at points where the ground state's bands lie at or near their edges, and where its own levels pointed to a narrower gap. So a place that symmetry doesn't fix is usually taken from those bands, and is only rough.", "Excitations within a partly filled d shell can absorb light far below this gap.", "Coordinates of k are in the reciprocal axes of the conventional cell.", "The remaining notes are on the crystal's structure and ground state.", "r²SCAN+U can choose the wrong magnetic order, or give one to a crystal that really has none.", "With a U, an order of the d orbitals can distort a crystal far more than it really does."], "values": {"band_gap_eV": 2.87, "gap_type": "indirect", "valence_top_at": "Γ", "conduction_bottom_at": "near k = (0.3, 0, 0)", "least_direct_gap_eV": 2.92, "least_direct_gap_at": "Γ", "sizes_of_the_largest_moments_within_atomic_spheres_μB": {"Fe": 3.84, "Co": 2.54}}, "structure": {"cell": {"a": 5.852, "c": 8.157}, "sites": [["Co", "4a", 0.0004, 0.2484, 0], ["Fe", "4a", 0.2538, 0.7455, 0.1243], ["Al", "4a", 0.2511, 0.4992, 0.7488], ["O", "4a", 0.0205, 0.7283, 0.7528], ["O", "4a", 0.0233, 0.2667, 0.7444], ["O", "4a", 0.2668, 0.4833, 0.9828], ["O", "4a", 0.2685, 0.5152, 0.5161]], "relaxed_in": "r²SCAN+U (U = 2.3 eV on Co and 2.5 eV on Fe)", "starting_structure": "a calculated one from the Open Quantum Materials Database"}, "ground_state": {"method": "r²SCAN+U", "program": "dft", "energy_above_hull_meV_per_atom": 20, "band_gap_eV": 1.91, "magnetic_order": "ferrimagnetic"}, "notes_on_the_results": {"notes": ["Both edges belong to the minority spin.", "The remaining notes are on the crystal's structure and ground state.", "The crystal's structure is within 0.1 Å of space group P4_122.", "The crystal's relaxation began in space group P4_122 with 28 atoms in the primitive cell, and didn't keep that symmetry."]}, "run_times": {"this_property": ["HSE06 single point with band energies (28 atoms, 32 k-points, bands at 2 k-points, spin-polarised): 72 s on 16 vCPUs (AMD EPYC)."]}}